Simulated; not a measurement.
{"reaction": "[Bi(H₂O)₈]³⁺ + HO₂⁻ ⇌ [Bi(H₂O₂)(OH)(H₂O)₄]²⁺ + 3 H₂O", "what": "Binding of HO₂⁻, to give Bi(III) with 1 × peroxide, at a net charge of +2", "ligand": {"name": "peroxide", "as_a_neutral_molecule": "H₂O₂", "SMILES_without_its_movable_protons,_and_with_its_donors_numbered": "[O-:1][O-:2]"}, "about": "An equilibrium in water at 25 °C and infinite dilution, of the sort that decides what wet etches, cleans and polishes dissolve and keep in solution. A complex here has one central atom, and is given in its lowest form found, with whatever number of bound waters that has. Ions and ligands are crossed to fill series, so many of these species would really precipitate, polymerise or react further, or form too slowly to be seen, and none of that is considered.", "series": ["Binding of HO₂⁻, to give M(III) with 1 × peroxide, at a net charge of +2", "Binding of L, with a charge of −1, to give Bi(III) with 1 × L, at a net charge of +2", "Binding of HO₂⁻, to give Bi(III) with n × peroxide, at a net charge of +3 − n"], "method": {"solvent": "There are two models of the water, both inside a continuum. The fuller one gives each solute 12 explicit outer waters, beyond any that are bound to its centre. The other has no outer waters. The continuum has no hydrogen bonds, and hydrates small or highly charged ions too weakly, so without outer waters a reaction that neutralises charge is often too favourable by many powers of ten.", "structures": "The learned potential OrbMol-v2, with a cheap continuum and corrections from DFT, searched the number of bound waters, the donors, the protons' places, the shape and the conformation. The lowest forms were then relaxed in B3LYP-D4 by PySCF, in C-PCM water with SMD's radii, with def2-SVP on H to F, def2-TZVP on heavier atoms (less the main groups' f functions), and diffuse functions on N, chalcogens and halogens. They were ranked by their free energy in ωB97M-V, the main method, less 8 kJ/mol for each bound water, which is our estimate of its gain from outer waters. The lowest was given outer waters, as were any close second and any likely form with one or two more bound waters, which may last only among outer ones. The lowest of those was then taken, by that method and the potential's vibrations, or by DFT's own where those were in doubt. It's used in every method. The model with no outer waters uses the form from which that cluster was begun, which needn't be its own lowest. Except under its clusters, a species is described below as it is with no outer waters.", "outer_waters": "The learned potential searched about 250 arrangements of the outer waters on that form, and B3LYP-D4 relaxed the whole of the likeliest cluster in which the solute keeps its protons and ligands. Its vibrations are from one-sided differences of DFT's forces, less the potential's estimate of their anharmonic error. A solute X has the chemical potential of X(H₂O)₁₂, less that of (H₂O)₁₂ at a twelfth of the liquid's concentration. One minimum so stands for the liquid's many arrangements. Bound waters may come off as it relaxes, which leaves more than 12 outer ones, and those further ones are subtracted at water's own chemical potential. The solute's conformation isn't searched again among the waters, so it may keep an inner hydrogen bond that they would really open. A free ligand, or an ion with only water's ligands, usually has the mean of two or three independent searches. Any CCSD(T) value with outer waters is ωB97M-V's, plus what CCSD(T) changes in the reaction without them, in which each proton is for this counted as H₃O⁺ less H₂O. There is none if a species has another form among the waters.", "free_energies": "All methods share the terms for nuclear motion: a rigid rotor with B3LYP-D4's unscaled harmonic vibrations, from differences of its forces, with Grimme's free-rotor entropy for modes under about 100 cm⁻¹. Small imaginary wavenumbers, which waters' nearly free turns often give, count as real. The terms include the spin's multiplicity and the symmetry number, which for a complex and its clusters is that of its donors on the nearest ideal polyhedron, halved if it's chiral and its ligand isn't. A linear complex has the whole molecule's, if that is larger. Other forms, conformers and orbital degeneracy aren't counted. Solutes are at 1 mol/L, and water is the pure liquid.", "energies": "Final energies are single points by PySCF, in the def2-TZVPD basis with density fitting, in SMD's continuum of water at 25 °C, with SMD18's radii for Br and I and at least 2 Å for each metal. Elements past Kr have def2's scalar-relativistic core potentials, and there is no other relativity, no spin–orbit coupling and no counterpoise correction. The second continuum is C-PCM, with 1.2 times the van der Waals radii (1.32 Å for H, and at least 2.4 Å for metals) and no surface tensions. The values in a vacuum are on the same structures. There most ions with two or more negative charges don't bind their last electrons, which only the basis holds in. CCSD(T) is a composite estimate of its basis limit in a vacuum, with ωB97M-V's solvation energy added: Hartree–Fock in quadruple zeta, MP2's correlation extrapolated from triple and quadruple zeta (both by PySCF), and Psi4's DLPNO-CCSD(T) less its local MP2 in triple zeta, with its normal cut-offs, but for a tight one on pairs and looser ones on triples. The bases are jun-cc-pV(n+d)Z for H, B to F and Al to Cl, cc-pwCVnZ for the d block, and aug-cc-pwCVnZ less its highest diffuse shell for the heavier p block, with core potentials from Cu on. The d block's outer cores and the heavier p block's d shells are correlated, and other cores are frozen. On 14 small reactions of ours, the local approximation was 0.014 eV (0.6% of their mean size) from canonical CCSD(T) on average, and at most 0.04 eV (3%), and bound every complex a little too weakly.", "water": "With outer waters, a water molecule's chemical potential is the step from (H₂O)₁₂ to (H₂O)₁₃, by the means of about 16 searches of each. Without them, it's that of one molecule in the continuum, at 55.34 mol/L.", "properties": "Charges, spins and Wiberg's bond orders are of ωB97M-V's orbitals in SMD, in intrinsic atomic orbitals that are built on the free atoms' Hartree–Fock orbitals. The frontier levels are that calculation's too, where the lowest empty one is often a diffuse state, and the dipole is about the centre of mass.", "tests": "Of 464 species that were searched again with twice the starts, 13 came out over 14 kJ/mol lower with outer waters, which is 2.5 powers of ten in a constant, and 13 as much higher. The largest fall was 25 kJ/mol. Of 925 searches of outer waters on ions that had several, 1 ended over 25 kJ/mol above their middle one, or the lower of two. Such a stray is left out, but wouldn't be noticed in a complex with a ligand, which nearly always has only one. In 189 reactions with no outer waters, ωB97M-V/def2-QZVPPD was 2.9 kJ/mol from the main method on average (4.2% of their free energies' mean size). In 189 reactions with no outer waters, ωB97M-V by Psi4 was 0.9 kJ/mol from the main method on average (1.3% of their free energies' mean size).", "runs": "The runs below include those on rival forms, whose warnings needn't apply to the forms that are used."}, "results": [{"model": "with 12 outer waters", "equation": "[Bi(H₂O)₈]³⁺ + HO₂⁻ ⇌ [Bi(H₂O₂)(OH)(H₂O)₄]²⁺ + 3 H₂O", "known_error": "Against 553 binding constants that were measured, or follow from measured constants, ωB97M-V's values with 12 outer waters were 2.5 powers of ten off on average (50% of their mean size), with a mean error of +1.8. The other methods' average misses were: PBE0-D3(BJ) 3.3, r²SCAN-D4 2.9, CCSD(T) 2.5 (on 131). Between like-charged cases that differ only in the ion or the ligand, the 2741 changes were off by 67% of their measured mean size, and 92% of the 1754 of a power of ten or more had the right sign. Within one oxidation state, the 2708 changes were off by 67% of their measured mean size, and 92% of the 1736 of a power of ten or more had the right sign. The check of ωB97M-V, whose marks were 2 powers of ten, 50% and 85%, was missed. For the 172 with a ligand that we class, like this one, as binding by two donors, the mean error was +2.3, with a standard deviation of 1.8. For the 51 with this case's charges, the mean error was +0.3, with a standard deviation of 2.1. For the 3 with this ion, the mean error was +3.4. Too few have this ligand to give an error for those.", "scatter": "Independent searches of one solute's outer waters scatter by about 6 kJ/mol, which here is a standard deviation of about 1.4 in the value.", "log₁₀ K of binding": {"ωB97M-V": 6.6, "PBE0-D3(BJ)": 8.0, "r²SCAN-D4": 5.6, "CCSD(T)": 9.4}, "agreement": "The 4 methods agree in sign, and span 3.8, or 58% of ωB97M-V's value. They share the structures and the model of the water, whose errors aren't in that spread."}, {"model": "with no outer waters", "equation": "[Bi(H₂O)₈]³⁺ + HO₂⁻ ⇌ [Bi(H₂O₂)(OH)(H₂O)₄]²⁺ + 3 H₂O", "known_error": "Against 553 binding constants that were measured, or follow from measured constants, ωB97M-V's values with no outer waters were 9.3 powers of ten off on average (185% of their mean size), with a mean error of +9.3. The other methods' average misses were: PBE0-D3(BJ) 10.0, r²SCAN-D4 10.1, LC-ωPBE-D3(BJ) 10.4, CCSD(T) 9.1 (on 188). Between like-charged cases that differ only in the ion or the ligand, the 2741 changes were off by 121% of their measured mean size, and 93% of the 1754 of a power of ten or more had the right sign. Within one oxidation state, the 2708 changes were off by 120% of their measured mean size, and 93% of the 1736 of a power of ten or more had the right sign. The check of ωB97M-V, whose marks were 2 powers of ten, 50% and 85%, was missed. For the 172 with a ligand that we class, like this one, as binding by two donors, the mean error was +9.8, with a standard deviation of 4.6. For the 51 with this case's charges, the mean error was +10.5, with a standard deviation of 5.4. For the 3 with this ion, the mean error was +9.9. Too few have this ligand to give an error for those.", "log₁₀ K of binding": {"ωB97M-V": 18.1, "PBE0-D3(BJ)": 18.5, "r²SCAN-D4": 18.0, "LC-ωPBE-D3(BJ)": 19.0, "CCSD(T)": 20.9}, "agreement": "The 5 methods agree in sign, and span 2.9, or 16% of ωB97M-V's value. They share the structures and the model of the water, whose errors aren't in that spread.", "in_another_continuum": {"ωB97M-V in C-PCM": 23.7}}], "free_energy's_parts_kJ_per_mol": {"ωB97M-V energy in a vacuum": -1188.4, "ωB97M-V SMD solvation": 1115.9, "B3LYP-D4 nuclear motion, with spin and symmetry": -30.6, "total with no outer waters": -103.1, "ωB97M-V change to the model with outer waters": 65.4, "total with 12 outer waters": -37.7}, "species": [{"species": "[Bi(H₂O)₈]³⁺", "spin": "singlet", "coordination_number": 8, "shape": "square antiprismatic", "bonds_to_the_centre": [{"donor": "H₂O", "B3LYP-D4_lengths_Å": [2.504, 2.509, 2.511, 2.514, 2.514, 2.516, 2.525, 2.53], "ωB97M-V_bond_orders": [0.24, 0.24, 0.23, 0.23, 0.23, 0.23, 0.23, 0.23]}], "ωB97M-V_charges_e": {"Bi": 1.86, "H₂O, on average": 0.14}, "most_positive_proton": {"on": "O", "ωB97M-V_charge_e": 0.435, "B3LYP-D4_bond_length_Å": 0.972}, "ωB97M-V_levels_eV": {"highest filled": -11.112, "lowest empty": 0.342}, "ωB97M-V_dipole_D": 4.78, "ωB97M-V_SMD_solvation_energy_kJ_per_mol": -1848.2, "CCSD_T1_diagnostic": 0.0111, "B3LYP-D4_zero_point_energy_kJ_per_mol": 506.8, "B3LYP-D4_symmetric_stretch_of_the_bonds_to_the_centre_cm⁻¹": 307, "symmetry_number": 8, "searched": {"relaxations by the learned potential": 264, "constitutions ranked by DFT": 14, "forms that DFT began to relax": 6}, "other_forms": [{"form": "[Bi(H₂O)₉]³⁺", "spin": "singlet", "shape": "tricapped trigonal prismatic", "donors": {"H₂O": 9}, "free_energy_above_it_with_no_outer_waters_kJ_per_mol": {"ωB97M-V": 1.1, "PBE0-D3(BJ)": 6.5, "r²SCAN-D4": 0.2, "LC-ωPBE-D3(BJ)": 7.2}}, {"form": "[Bi(H₂O)₇]³⁺", "spin": "singlet", "shape": "capped trigonal prismatic", "donors": {"H₂O": 7}, "free_energy_above_it_with_no_outer_waters_kJ_per_mol": {"ωB97M-V": 16.7, "PBE0-D3(BJ)": 12.4, "r²SCAN-D4": 18.5, "LC-ωPBE-D3(BJ)": 12.3}}], "forms_compared_with_outer_waters": {"about": "Each is from its own search, and as DFT left it. Their free energies are by ωB97M-V and the learned potential's vibrations, and are unsure by about 10 kJ/mol. ", "forms": [{"form": "[Bi(H₂O)₈]³⁺", "spin": "singlet", "shape": "square antiprismatic", "donors": {"H₂O": 8}, "free_energy_kJ_per_mol": 0}, {"form": "[Bi(H₂O)₈]³⁺", "spin": "singlet", "shape": "dodecahedral", "donors": {"H₂O": 8}, "free_energy_kJ_per_mol": 7}]}, "its_clusters_with_outer_waters": [{"hydrogen_bonds_given_to_the_outer_waters": 15, "hydrogen_bonds_taken_from_them": 6, "ωB97M-V_charge_on_them_e": 0.73, "B3LYP-D4_bonds_to_the_centre_Å": {"H₂O": [2.469, 2.471, 2.498, 2.564, 2.564, 2.583, 2.588, 2.599]}, "ωB97M-V_chemical_potential_less_that_with_no_outer_waters_kJ_per_mol": -25.7}, {"hydrogen_bonds_given_to_the_outer_waters": 16, "hydrogen_bonds_taken_from_them": 6, "ωB97M-V_charge_on_them_e": 0.73, "B3LYP-D4_bonds_to_the_centre_Å": {"H₂O": [2.464, 2.497, 2.508, 2.54, 2.566, 2.571, 2.582, 2.61]}, "ωB97M-V_chemical_potential_less_that_with_no_outer_waters_kJ_per_mol": -30.3}]}, {"species": "HO₂⁻", "spin": "singlet", "the_ligands'_movable_protons_are_on": {"O": 1}, "most_positive_proton": {"on": "O", "ωB97M-V_charge_e": 0.394, "B3LYP-D4_bond_length_Å": 0.971}, "ωB97M-V_most_negative_donor's_charge_e": -0.85, "ωB97M-V_levels_eV": {"highest filled": -8.121, "lowest empty": 1.699}, "ωB97M-V_dipole_D": 3.72, "ωB97M-V_SMD_solvation_energy_kJ_per_mol": -365.7, "CCSD_T1_diagnostic": 0.021, "B3LYP-D4_zero_point_energy_kJ_per_mol": 34.9, "symmetry_number": 1, "searched": {"relaxations by the learned potential": 88, "constitutions ranked by DFT": 1, "forms that DFT began to relax": 3}, "its_clusters_with_outer_waters": [{"hydrogen_bonds_given_to_the_outer_waters": 1, "hydrogen_bonds_taken_from_them": 5, "ωB97M-V_charge_on_them_e": -0.4, "ωB97M-V_chemical_potential_less_that_with_no_outer_waters_kJ_per_mol": -34.4}, {"hydrogen_bonds_given_to_the_outer_waters": 1, "hydrogen_bonds_taken_from_them": 5, "ωB97M-V_charge_on_them_e": -0.4, "ωB97M-V_chemical_potential_less_that_with_no_outer_waters_kJ_per_mol": -32.3}, {"hydrogen_bonds_given_to_the_outer_waters": 1, "hydrogen_bonds_taken_from_them": 4, "ωB97M-V_charge_on_them_e": -0.36, "ωB97M-V_chemical_potential_less_that_with_no_outer_waters_kJ_per_mol": -36.6}]}, {"species": "[Bi(H₂O₂)(OH)(H₂O)₄]²⁺", "spin": "singlet", "coordination_number": 6, "shape": "distorted pentagonal pyramidal", "bonds_to_the_centre": [{"donor": "OH of H₂O₂", "B3LYP-D4_lengths_Å": [2.656], "ωB97M-V_bond_orders": [0.17]}, {"donor": "OH", "B3LYP-D4_lengths_Å": [2.125], "ωB97M-V_bond_orders": [0.7]}, {"donor": "H₂O", "B3LYP-D4_lengths_Å": [2.447, 2.482, 2.502, 2.511], "ωB97M-V_bond_orders": [0.28, 0.25, 0.24, 0.24]}], "ωB97M-V_charges_e": {"Bi": 1.84, "H₂O₂": 0.02, "H₂O, on average": 0.15, "OH": -0.47}, "the_ligands'_movable_protons_are_on": {"O": 1, "O, bound to the centre": 1}, "most_positive_proton": {"on": "O", "ωB97M-V_charge_e": 0.437, "B3LYP-D4_bond_length_Å": 0.973}, "ωB97M-V_levels_eV": {"highest filled": -11.303, "lowest empty": 0.317}, "ωB97M-V_dipole_D": 9.37, "ωB97M-V_SMD_solvation_energy_kJ_per_mol": -1005.5, "CCSD_T1_diagnostic": 0.0131, "B3LYP-D4_zero_point_energy_kJ_per_mol": 366.7, "symmetry_number": 1, "searched": {"relaxations by the learned potential": 396, "constitutions ranked by DFT": 61, "forms that DFT began to relax": 13}, "other_forms": [{"form": "[Bi(HO₂)(H₂O)₇]²⁺", "spin": "singlet", "shape": "dodecahedral", "donors": {"O of HO₂": 1, "H₂O": 7}, "the_ligands'_movable_protons_are_on": {"O": 1}, "free_energy_above_it_with_no_outer_waters_kJ_per_mol": {"ωB97M-V": 8.9, "PBE0-D3(BJ)": 7.5, "r²SCAN-D4": 0.7, "LC-ωPBE-D3(BJ)": 15.8}}, {"form": "[Bi(HO₂)(H₂O)₅]²⁺", "spin": "singlet", "shape": "pentagonal pyramidal", "donors": {"O of HO₂": 1, "H₂O": 5}, "the_ligands'_movable_protons_are_on": {"O": 1}, "free_energy_above_it_with_no_outer_waters_kJ_per_mol": {"ωB97M-V": 1.2, "PBE0-D3(BJ)": 0.5, "r²SCAN-D4": -3.1, "LC-ωPBE-D3(BJ)": 3.7}}], "B3LYP-D4_harmonic_wavenumbers_cm⁻¹": "45 54 58 62 75 91 98 117 125 134 150 165 178 186 222 238 247 254 284 299 348 452 465 484 484 502 522 552 585 598 670 742 894 954 1367 1550 1569 1570 1579 1582 3177 3681 3724 3725 3731 3734 3768 3800 3803 3809 3813", "B3LYP-D4_atoms_Å": "Bi 0.000 0.000 0.000; O -2.857 1.155 -1.471; O -2.522 -0.087 -0.829; O -0.235 -1.260 -2.159; O 2.340 -0.189 -0.808; O -1.535 1.180 1.585; O -0.249 1.625 -1.347; O 1.420 1.446 1.371; H -1.946 1.558 -1.577; H -2.527 -0.729 -1.566; H 0.425 -1.968 -2.249; H -0.096 -0.681 -2.929; H 2.498 0.381 -1.581; H 2.545 -1.091 -1.110; H -2.180 1.744 1.123; H -1.095 1.759 2.231; H -0.004 2.469 -0.932; H 2.329 1.504 1.028; H 1.104 2.363 1.451", "forms_compared_with_outer_waters": {"about": "Each is from its own search, and as DFT left it. Their free energies are by ωB97M-V and the learned potential's vibrations, and are unsure by about 10 kJ/mol. ", "forms": [{"form": "[Bi(H₂O₂)(OH)(H₂O)₄]²⁺", "spin": "singlet", "shape": "pentagonal pyramidal", "donors": {"OH of H₂O₂": 1, "H₂O": 4, "OH": 1}, "the_ligands'_movable_protons_are_on": {"O": 1, "O, bound to the centre": 1}, "free_energy_kJ_per_mol": 0}, {"form": "[Bi(HO₂)(H₂O)₆]²⁺", "spin": "singlet", "shape": "pentagonal bipyramidal", "donors": {"O of HO₂": 1, "H₂O": 6}, "the_ligands'_movable_protons_are_on": {"O": 1}, "free_energy_kJ_per_mol": 13}]}, "its_clusters_with_outer_waters": [{"hydrogen_bonds_given_to_the_outer_waters": 10, "hydrogen_bonds_taken_from_them": 4, "ωB97M-V_charge_on_them_e": 0.53, "B3LYP-D4_bonds_to_the_centre_Å": {"OH of H₂O₂": [2.7], "OH": [2.139], "H₂O": [2.393, 2.463, 2.484, 2.63]}, "ωB97M-V_chemical_potential_less_that_with_no_outer_waters_kJ_per_mol": -24.1}], "the_first_cluster's_B3LYP-D4_atoms_Å": "Bi 0.000 0.000 0.000; O -2.829 1.491 -1.262; O -2.609 0.197 -0.666; O -0.228 -0.930 -2.450; O 2.288 -0.402 -0.878; O -1.353 0.822 1.887; O -0.256 1.839 -1.062; O 1.449 1.230 1.454; H -1.881 1.831 -1.308; H -2.797 -0.439 -1.427; H 0.516 -1.559 -2.610; H -0.049 -0.156 -3.037; H 2.538 0.281 -1.573; H 2.281 -1.255 -1.379; H -2.106 1.411 1.638; H -0.872 1.328 2.594; H 0.082 2.605 -0.528; H 2.416 1.014 1.368; H 1.342 2.200 1.255; O -0.353 2.461 3.827; H 0.615 2.513 3.804; H -0.662 3.264 3.347; O 0.369 1.487 -3.603; H -0.136 2.004 -4.248; H 0.084 1.794 -2.699; O -2.846 -1.554 -2.605; H -3.257 -1.236 -3.424; H -1.872 -1.460 -2.741; O 3.848 -0.984 -4.148; H 3.628 -0.111 -3.745; H 3.676 -0.877 -5.096; O 2.979 1.266 -2.813; H 3.384 2.101 -2.467; H 2.116 1.505 -3.221; O 3.992 0.396 1.110; H 3.616 -0.036 0.310; H 4.601 1.070 0.772; O 4.165 3.449 -1.712; H 4.796 3.896 -2.297; H 3.597 4.168 -1.353; O -1.380 4.406 2.141; H -1.720 5.286 2.361; H -2.141 3.898 1.769; O 0.786 3.682 0.628; H 1.368 4.382 0.255; H 0.068 4.112 1.147; O 2.524 5.430 -0.611; H 2.095 5.993 -1.276; H 3.008 6.047 -0.038; O -3.274 2.664 1.174; H -3.303 2.375 0.232; H -4.182 2.599 1.508; O 2.063 -2.414 -2.694; H 2.725 -2.021 -3.321; H 2.245 -3.364 -2.644"}], "run_times": ["a search by a learned potential (OrbMol-v2, with a cheap continuum), with single points by B3LYP-D4 in C-PCM water in PySCF, 4 runs (3 to 28 atoms): 18 to 416 s each on 8 vCPUs (AMD EPYC).", "relaxation of the likeliest forms by B3LYP-D4 in C-PCM water, in PySCF, 4 runs (19 to 28 atoms): 191 to 1,050 s each on 8 vCPUs (AMD EPYC, Intel Xeon).", "a search by a learned potential (OrbMol-v2, with a cheap continuum), with single points and forces by B3LYP-D4 in C-PCM water in PySCF, 3 runs (22 to 28 atoms): 322 to 463 s each on 8 vCPUs (AMD EPYC, Intel Xeon).", "relaxation of the likeliest forms by B3LYP-D4 in C-PCM water, in PySCF, 2 runs (3 atoms): 17 to 31 s each on 4 vCPUs (AMD EPYC).", "vibrations by B3LYP-D4 in C-PCM water, in PySCF, 2 runs (3 atoms): 5 to 7 s each on 4 vCPUs (AMD EPYC).", "def2-TZVPD single points in PySCF, in four functionals in SMD water, and in ωB97M-V also in C-PCM and a vacuum, 14 runs (3 to 28 atoms): 11 to 1,014 s each on 4 vCPUs (AMD EPYC, Intel Xeon).", "vibrations by B3LYP-D4 in C-PCM water, in PySCF, 6 runs (19 to 28 atoms): 282 to 833 s each on 16 vCPUs (AMD EPYC, Intel Xeon).", "a search of outer waters by a learned potential (OrbMol-v2, with a cheap continuum), 9 runs (39 to 64 atoms): 526 to 1,553 s each on 32 vCPUs (AMD EPYC, Intel Xeon).", "relaxation with outer waters by B3LYP-D4 in C-PCM water, in PySCF, 9 runs (39 to 64 atoms): 289 to 1,197 s each on 16 vCPUs (AMD EPYC, Intel Xeon).", "def2-TZVPD single points in PySCF, in three functionals in SMD water, 5 runs (61 to 64 atoms): 803 to 1,068 s each on 32 vCPUs (AMD EPYC, Intel Xeon).", "vibrations with outer waters by B3LYP-D4 in C-PCM water, in PySCF, 11 runs (39 to 61 atoms): 663 to 2,196 s each on 32 vCPUs (AMD EPYC, Intel Xeon).", "def2-TZVPD single points in PySCF, in three functionals in SMD water, 3 runs (39 atoms): 1,070 to 1,214 s each on 8 vCPUs (AMD EPYC).", "def2-TZVPD single points in PySCF, in three functionals in SMD water (55 atoms): 1,280 s on 16 vCPUs (AMD EPYC)."]}